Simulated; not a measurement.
{"formula": "Sr10Co2Fe3Mo5O30", "space_group": "P-1", "property": "electric field gradients and quadrupole couplings", "method": {"name": "r²SCAN+U (U = 2.3 eV on Co, 2.5 eV on Fe and 2.7 eV on Mo)", "program": "dft", "known_error": "In our tests on 74 crystals, none a known magnet or with a U, 83 quadrupole couplings lay typically 10% from the measured ones, but small ones can be far off, and in four salts with nearly degenerate d orbitals Fe's Mössbauer splittings were mostly 1.6 to 3 times too large."}, "notes": ["The gradients are for atoms at rest. Vzz is the tensor's principal value of largest size. A coupling is the size of eQVzz/h, for the isotope's tabulated quadrupole moment Q (Stone, IAEA, INDC(NDS)-0833, 2021). A site's number counts its element's sites in the structure's order.", "The gradients are those of the magnetic state, whose order, uneven filling of the orbitals or slight distortion can give a site a gradient or an asymmetry that the structure's symmetry forbids. Where it makes a site's atoms differ, the largest is given. An NQR line leaves out the hyperfine field of that order, which would split it.", "The remaining notes are on the crystal's structure and ground state.", "In our tests on oxides, the gap in r²SCAN with a U missed measured ones by 0.5 eV on average, and was about as often too wide as too narrow.", "r²SCAN+U can choose the wrong magnetic order, or give one to a crystal that really has none."], "caution": "Some of these results are doubtful; see the notes after them.", "structure": {"cell": {"a": 7.858, "b": 9.673, "c": 9.789, "alpha": 81.48, "beta": 66.18, "gamma": 66.14}, "sites": [["Sr", "2i", 0.0511, 0.1024, 0.298], ["Sr", "2i", 0.148, 0.3008, 0.9013], ["Sr", "2i", 0.2485, 0.5006, 0.4993], ["Sr", "2i", 0.3482, 0.7, 0.0985], ["Sr", "2i", 0.4525, 0.8983, 0.7022], ["Co", "2i", 0.1994, 0.4004, 0.1998], ["Fe", "1a", 0, 0, 0], ["Fe", "2i", 0.3996, 0.8009, 0.4004], ["Mo", "1d", 0.5, 0, 0], ["Mo", "2i", 0.1005, 0.1997, 0.6002], ["Mo", "2i", 0.302, 0.5985, 0.7995], ["O", "2i", 0.048, 0.1121, 0.7933], ["O", "2i", 0.0822, 0.6058, 0.3093], ["O", "2i", 0.0843, 0.5681, 0.7858], ["O", "2i", 0.1169, 0.7971, 0.8927], ["O", "2i", 0.1165, 0.8339, 0.4167], ["O", "2i", 0.1506, 0.291, 0.4057], ["O", "2i", 0.2456, 0.5127, 0.996], ["O", "2i", 0.2854, 0.9664, 0.9849], ["O", "2i", 0.2845, 0.008, 0.5107], ["O", "2i", 0.3158, 0.1954, 0.0906], ["O", "2i", 0.3183, 0.2355, 0.6142], ["O", "2i", 0.3495, 0.6904, 0.6076], ["O", "2i", 0.4474, 0.9112, 0.1948], ["O", "2i", 0.4835, 0.3669, 0.1852], ["O", "2i", 0.4848, 0.4062, 0.711]], "relaxed_in": "r²SCAN+U (U = 2.3 eV on Co, 2.5 eV on Fe and 2.7 eV on Mo)", "starting_structure": "a calculated one from the Materials Project"}, "values": {"sites": {"Sr1": {"Vzz_1e21_V_per_m2": -4.17, "asymmetry": 0.14, "isotope": "87Sr", "quadrupole_coupling_size_MHz": 30.7, "highest_NQR_line_MHz": 5.11}, "Sr2": {"Vzz_1e21_V_per_m2": -4.03, "asymmetry": 0.2, "isotope": "87Sr", "quadrupole_coupling_size_MHz": 29.7, "highest_NQR_line_MHz": 4.94}, "Sr3": {"Vzz_1e21_V_per_m2": -4.28, "asymmetry": 0.06, "isotope": "87Sr", "quadrupole_coupling_size_MHz": 31.6, "highest_NQR_line_MHz": 5.26}, "Sr4": {"Vzz_1e21_V_per_m2": -4.08, "asymmetry": 0.21, "isotope": "87Sr", "quadrupole_coupling_size_MHz": 30.1, "highest_NQR_line_MHz": 5.0}, "Sr5": {"Vzz_1e21_V_per_m2": -4.25, "asymmetry": 0.11, "isotope": "87Sr", "quadrupole_coupling_size_MHz": 31.4, "highest_NQR_line_MHz": 5.22}, "Co": {"Vzz_1e21_V_per_m2": 10.2, "asymmetry": 0.22, "Vzz_axis": "at 54° to its shortest bond (to O)", "isotope": "59Co", "quadrupole_coupling_size_MHz": 104, "highest_NQR_line_MHz": 22.1}, "Fe1": {"Vzz_1e21_V_per_m2": 13.9, "asymmetry": 0.17}, "Fe2": {"Vzz_1e21_V_per_m2": 15.1, "asymmetry": 0.04}, "Mo1": {"Vzz_1e21_V_per_m2": -2.53, "asymmetry": 0.64, "isotope": "95Mo", "quadrupole_coupling_size_MHz": 1.35, "highest_NQR_line_MHz": 0.379}, "Mo2": {"Vzz_1e21_V_per_m2": 3.28, "asymmetry": 0.72, "isotope": "95Mo", "quadrupole_coupling_size_MHz": 1.75, "highest_NQR_line_MHz": 0.483}, "Mo3": {"Vzz_1e21_V_per_m2": -0.81, "asymmetry": 0.33, "isotope": "95Mo", "quadrupole_coupling_size_MHz": 0.431, "highest_NQR_line_MHz": 0.127}, "O1": {"Vzz_1e21_V_per_m2": -1.59, "asymmetry": 0.96, "isotope": "17O", "quadrupole_coupling_size_MHz": 0.986, "highest_NQR_line_MHz": 0.262}, "O2": {"Vzz_1e21_V_per_m2": 2.15, "asymmetry": 0.38, "isotope": "17O", "quadrupole_coupling_size_MHz": 1.33, "highest_NQR_line_MHz": 0.389}, "O3": {"Vzz_1e21_V_per_m2": 2.13, "asymmetry": 0.22, "isotope": "17O", "quadrupole_coupling_size_MHz": 1.32, "highest_NQR_line_MHz": 0.392}, "O4": {"Vzz_1e21_V_per_m2": 2.77, "asymmetry": 0.12, "isotope": "17O", "quadrupole_coupling_size_MHz": 1.71, "highest_NQR_line_MHz": 0.513}, "O5": {"Vzz_1e21_V_per_m2": 2.77, "asymmetry": 0.04, "isotope": "17O", "quadrupole_coupling_size_MHz": 1.72, "highest_NQR_line_MHz": 0.515}, "O6": {"Vzz_1e21_V_per_m2": 2.29, "asymmetry": 0.17, "isotope": "17O", "quadrupole_coupling_size_MHz": 1.42, "highest_NQR_line_MHz": 0.423}, "O7": {"Vzz_1e21_V_per_m2": 2.41, "asymmetry": 0.09, "isotope": "17O", "quadrupole_coupling_size_MHz": 1.49, "highest_NQR_line_MHz": 0.447}, "O8": {"Vzz_1e21_V_per_m2": 1.71, "asymmetry": 0.34, "isotope": "17O", "quadrupole_coupling_size_MHz": 1.06, "highest_NQR_line_MHz": 0.311}, "O9": {"Vzz_1e21_V_per_m2": 1.58, "asymmetry": 0.38, "isotope": "17O", "quadrupole_coupling_size_MHz": 0.978, "highest_NQR_line_MHz": 0.286}, "O10": {"Vzz_1e21_V_per_m2": 2.72, "asymmetry": 0.28, "isotope": "17O", "quadrupole_coupling_size_MHz": 1.68, "highest_NQR_line_MHz": 0.497}, "O11": {"Vzz_1e21_V_per_m2": 2.87, "asymmetry": 0.22, "isotope": "17O", "quadrupole_coupling_size_MHz": 1.78, "highest_NQR_line_MHz": 0.528}, "O12": {"Vzz_1e21_V_per_m2": 1.81, "asymmetry": 0.32, "isotope": "17O", "quadrupole_coupling_size_MHz": 1.12, "highest_NQR_line_MHz": 0.329}, "O13": {"Vzz_1e21_V_per_m2": 1.96, "asymmetry": 0.33, "isotope": "17O", "quadrupole_coupling_size_MHz": 1.22, "highest_NQR_line_MHz": 0.357}, "O14": {"Vzz_1e21_V_per_m2": 2.42, "asymmetry": 0.34, "isotope": "17O", "quadrupole_coupling_size_MHz": 1.5, "highest_NQR_line_MHz": 0.439}, "O15": {"Vzz_1e21_V_per_m2": 1.96, "asymmetry": 0.5, "isotope": "17O", "quadrupole_coupling_size_MHz": 1.21, "highest_NQR_line_MHz": 0.348}}}, "ground_state": {"method": "r²SCAN+U", "program": "dft", "energy_above_hull_meV_per_atom": 9, "magnetic_order": "antiferromagnetic"}, "notes_on_the_results": {"notes": ["By Löwdin's projections, Co's d orbitals hold 7.20 electrons, and dxy + dx²−y² − (dxz + dyz)/2 − dz² is +0.38, with z along the axis of Vzz. These counts move charge from anions to cations, so they compare only between sites with like neighbours, and to about 0.03 electron. A positive imbalance makes Vzz more positive, but uneven p orbitals, which aren't counted, often outweigh it.", "Where the asymmetry is near 1, Vzz's sign and axis say little.", "The remaining notes are on the crystal's structure and ground state.", "One compound that might be among its lowest competing phases, Sr₂₀CoFe₉Mo₁₀O₆₀ (from the Materials Project, space group P-1, with 200 atoms in its primitive cell), went uncalculated, so the energy above the hull may be too low.", "The lowest calculated mixture of competing phases rests on the fitted energy of Co, with which that metal's compounds are usually off by 0.1 eV for each of its atoms, and seldom by over 0.3. Alloys and other metal-rich compounds of Co are left out in r²SCAN+U, and one of them might lower the mixture.", "The electrons with a U may settle in several states, and this is the lowest that a search found in this cell."]}, "run_times": {"this_property": ["r²SCAN+U single point with electric field gradients (100 atoms, 48 k-points, spin-polarised): 13 min on 32 vCPUs (Intel Xeon).", "r²SCAN+U single point (100 atoms, 48 k-points, spin-polarised): 29 min on 32 vCPUs (Intel Xeon).", "Together these used 22 vCPU-hours."]}}